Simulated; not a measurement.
{"step": "Ti(CH3)2Cp2* → Ti(CH2)(CH3)Cp2* + H*", "covered_by": "Si*, 16 in the cell, or 8.8 a nm²", "abbreviations": {"Cp": "cyclopentadienyl, C5H5"}, "face": "C54-TiSi₂(111)", "about": "Part of a network of reactions for the thermal atomic layer deposition of TiSi2 on itself. The slab was cut from the crystal at rev-vdW-DF2's lattice (a = 4.805, b = 8.267, c = 8.541 Å), and is 6.9 Å thick, with its lowest 42% of atoms held and Si outermost. In rev-vdW-DF2 it had the lowest surface energy of 26 endings of 9 low-index faces that aren't polar, each in its smallest cell, at chemical potentials midway between those of the film's equilibria with its two neighbouring solids. In rev-vdW-DF2's tests of this slab with Cl, CO and an adatom, a finer k-mesh than the energies' moved an energy of adsorption by up to 0.01 eV (1.1%), a wider cell (where the site was the same) by 0.006 eV (0.5%), and more held layers by 0.04 eV (3.5%), where the percentages are of those energies' mean size. The film is taken to be this form of the crystal, though it may grow in another, or be amorphous.", "method": "Plane-wave PAW DFT in our DFT code. rev-vdW-DF2 made the structures and vibrations, from starts that learned potentials proposed, and r²SCAN+rVV10, optB88-vdW and RPBE are single points on those structures. optB88-vdW is close kin to rev-vdW-DF2, so their agreement shows little. RPBE has no dispersion, so it binds large fragments too weakly, to the slab and to each other. A star marks what is adsorbed. Energies are electronic, with no zero-point energy unless they say so. PET-MAD ran with D3 dispersion. The slab is Ti32Si64, with its lowest 40 atoms held, in a cell of 1.82 nm² by 27.5 Å, with a dipole correction. Its k-mesh is 2×2 shifted for structures and 2×2 shifted for energies, which are extrapolated from a Gaussian smearing of 0.2 eV. Each energy had a search for lower electronic states. rev-vdW-DF2's also tested for a magnet, and the other methods have spin only where it found one. In a bond or a structure the slab's atoms are marked (s) and the layer's (l), and z is from the slab's highest atom under the layer alone. Atoms count as bonded within 1.22 times the sum of their covalent radii plus 0.1 Å, and hollows of different stacking aren't told apart. Wavenumbers are with the slab held still, so by the reduced mass the stretch of a bond to one of its atoms is too low, by up to about half where that atom is much the lighter. The layer is held still too, so the stretch of a heavy atom's bond to one of its light atoms can be several times too low. The layer serves as the surface. Its atoms stay near their places in the lowest arrangement found in which all touch the slab, and none of the slab's moves by over about 1.8 Å. Each energy is taken against that layer alone. Whatever the equation names is added to the whole layer. Whether such a layer would form, or last at a process's temperature, isn't tested here. Each reactant and product is at its lowest found, in a cell of its own with the whole layer. But Ti(CH3)2Cp2* was sought by landing the free molecule, so a lower form may lie behind a barrier. A path may pass through such a form, and the values still count from the given one.", "the_layer_alone_in_rev-vdW-DF2": {"copies_by_their_bonds": {"Si to 2 Si and 1 Ti": 7, "Si to 4 Si and 2 Ti": 5, "Si to 2 Si and 2 Ti": 2, "Si to 3 Si and 2 Ti": 1, "Si to 1 Si and 1 Ti": 1}, "contacts_of_bonding_length_between_copies": {"Si–Si": 14}, "it_rebuilds_the_face": "It moves atoms of the slab by up to about 1.2 Å."}, "search": "The learned potential PET-MAD began 36 scans and 80 guesses with the bonds half made, and refined the lowest. DFT tried 1 of its lowest paths, and a lower one may exist. Moves between sites are taken to be faster than the step.", "known_errors": ["Against 15 barriers of small molecules on Ru, Rh, Ir and NiAl, derived from measurements (three are those of functionals that match molecular beams, one of them RPBE), the mean absolute error was 0.41 eV (46% of the mean size) in rev-vdW-DF2, 0.50 (55%) in r²SCAN+rVV10, 0.35 (39%) in optB88-vdW and 0.16 (18%) in RPBE. On average rev-vdW-DF2 put the 7 from the gas 0.56 eV (77%) too low, the 5 splittings on the surface 0.29 eV (31%) too low and the 3 recombinations 0.28 eV (22%) too high. In rev-vdW-DF2, 29 differences between them of over 0.2 eV (0.87 on average) were 58% off, and 86% had the right sign. So rev-vdW-DF2 missed our pass mark (0.2 eV and 25%, with differences under 50% off and 85% right in sign). RPBE met it. Trends between faces are barely tested. No measured case had a halogen, a precursor or a large ligand, or was on Mo or a silicide.", "In all 26 whole reactions that were checked against tabulated enthalpies (of metal halides, carbonyls and RuO₄), all four methods put the way from the gaseous precursor to the film too far uphill, by a mean 1.6 to 1.9 eV a molecule (47% to 57% of the mean size). Their spread doesn't show this error, and how it's shared among the steps is unknown.", "That check is of clean faces. Among spectators only two values were checked, water's binding among O on Ru and CO's barrier to burning among O on Rh (with 0.44 of a layer, against the measured 0.5), and the mean absolute error was 0.18 eV (20% of the mean size) in rev-vdW-DF2, 0.33 (37%) in r²SCAN+rVV10, 0.18 (21%) in optB88-vdW and 0.27 (30%) in RPBE. These are too few for a pass.", "A lower arrangement may exist. A fragment that is no step's reactant has seldom had such a start.", "Of 161 random states and tops on covered faces, a search twice as long from another seed found one lower by over 0.1 eV for 29 (18%), by 1.12 eV at most, and only a higher one for 25. It found one for 1 of the 2 that had none.", "In 14 random cases with no spin in the narrower cells, VASP's r²SCAN+rVV10 gave the saddles' heights over their two ends within 0.008 eV of this program's on average (1.0% of their mean size), and 0.04 eV at worst."], "outcome": "On the lowest proposed path DFT couldn't converge this step's saddle, so the barrier is only an estimate, which may be too high or too low. The top is no stationary point: DFT relaxed it with its reacting coordinates held where PET-MAD's path was highest, and with springs on any other bond within the adsorbate that was about to part. ", "top_above_the_reactants_eV": {"clean": {"rev-vdW-DF2": 0.48, "r²SCAN+rVV10": 0.47, "optB88-vdW": 0.63, "RPBE": 0.82}}, "top_above_the_free_molecule_eV": {"clean": {"rev-vdW-DF2": -0.19, "r²SCAN+rVV10": -0.23, "optB88-vdW": -0.18, "RPBE": 1.18}}, "in_rev-vdW-DF2": {"apart": {"Ti(CH3)2Cp2*": "no bond to the slab"}, "at_the_top": {"bonds_to_the_slab_Å": {"C2–Si(l)": [1.86], "H4–Si(l)": [1.61]}, "own_bonds_Å": {"Ti1–C2": 2.33, "Ti1–C6": 2.18, "Ti1–C10": 2.36, "Ti1–C12": 2.4, "C10–C12": 1.42, "Ti1–C14": 2.43, "C12–C14": 1.41, "Ti1–C16": 2.42, "C14–C16": 1.42, "Ti1–C18": 2.39, "C10–C18": 1.42, "C16–C18": 1.41, "Ti1–C20": 2.42, "Ti1–C22": 2.41, "C20–C22": 1.41, "Ti1–C24": 2.42, "C22–C24": 1.42, "Ti1–C26": 2.41, "C24–C26": 1.41, "Ti1–C28": 2.39, "C20–C28": 1.42, "C26–C28": 1.42}, "bader_charge_e": -0.93, "bader_charges_e": {"Ti1": 1.69, "C2": -1.08, "C6": -0.36, "C10": -0.16, "C12": -0.13, "C16": -0.12, "C18": -0.12, "C20": -0.12, "C22": -0.16, "C24": -0.14, "C26": -0.1, "C28": -0.14}, "work_function_eV": {"the_layer_alone": 4.85, "with_it": 4.04}, "wavenumbers_cm-1": "344i 28 36 39 56 75 87 98 113 187 203 222 229 250 260 278 289 306 338 402 434 471 539 553 568 585 593 595 598 659 686 752 800 804 808 811 822 829 831 833 834 837 897 901 905 906 914 1005 1011 1015 1015 1051 1055 1060 1063 1126 1133 1136 1247 1252 1269 1365 1366 1373 1376 1386 1399 1406 1430 1431 1435 1438 2926 2973 3002 3019 3081 3098 3115 3118 3129 3133 3140 3145 3153 3162 3165", "structure_Å": "Ti1 0.00 0.00 4.74; C2 -1.34 -1.18 3.25; H3 -2.08 -0.39 3.36; H4 -2.80 -1.56 2.40; H5 -1.53 -2.08 3.85; C6 -1.61 -0.20 6.19; H7 -2.55 0.21 5.77; H8 -1.78 -1.26 6.43; H9 -1.40 0.33 7.13; C10 2.14 -0.95 4.48; H11 2.72 -0.71 3.59; C12 1.25 -2.05 4.62; H13 1.03 -2.79 3.86; C14 0.70 -2.00 5.92; H15 -0.03 -2.69 6.33; C16 1.26 -0.89 6.60; H17 1.03 -0.57 7.61; C18 2.17 -0.26 5.72; H19 2.77 0.62 5.95; C20 1.21 2.00 4.15; H21 2.30 2.00 4.07; C22 0.32 1.74 3.10; H23 0.60 1.48 2.08; C24 -1.01 1.87 3.59; H25 -1.92 1.75 3.01; C26 -0.92 2.21 4.96; H27 -1.76 2.40 5.63; C28 0.45 2.28 5.31; H29 0.84 2.51 6.30; Si(l) -0.61 -1.49 1.56; Si(l) -3.65 -1.85 1.06"}}, "notes": ["Ti(CH3)2Cp2* is taken as it lands from the gas, with no full bond from its Ti to the slab. A form with one may be much lower, and may be the one in which it lands on another face.", "In RPBE the reactant lies above the free molecule at this structure, so barriers and rates from that state mean little there."], "doubts": ["Some of these results are doubtful; see the notes after them."], "notes_on_the_results": {"doubts": ["Ti(CH3)2Cp2* has a pose 0.45 eV lower in rev-vdW-DF2 that counts as broken, though its Ti–C distance is only 2.71 Å, so its energy depends on where a bond is taken to end.", "In rev-vdW-DF2 2 of 4 starts of Ti(CH3)2Cp2* didn't stay as they were. The lowest of those became Ti(CH3)Cp2* + CH3*, 0.55 eV below the given state, which may be short-lived."]}, "run_times": ["a search for a fragment's layers with the learned potential PET-MAD (136 atoms): 6,369 s on 16 vCPUs (AMD EPYC).", "anneals by molecular dynamics, and relaxations with a learned potential, and not DFT (112 atoms): 98 s on one shared H100.", "relaxations with a learned potential, and not DFT (112 atoms): 3 s on one shared H100.", "rev-vdW-DF2 relaxation of a slab in our DFT code, 4 runs (112 atoms): 106 to 187 s each on 16 vCPUs (AMD EPYC).", "rev-vdW-DF2 single point on a slab in our DFT code, with a search for lower electronic states, 4 runs (112 to 141 atoms): 40 to 918 s each on 16 vCPUs (AMD EPYC, Intel Xeon).", "a search for a fragment's poses with the learned potential PET-MAD (141 atoms): 1,394 s on 16 vCPUs (AMD EPYC).", "a search for a step's saddles with the learned potential PET-MAD (141 atoms): 4,718 s on 16 vCPUs (AMD EPYC).", "rev-vdW-DF2 search for a saddle and its ends in our DFT code, with the learned potential PET-MAD choosing the steps (141 atoms): 19,927 s on 16 vCPUs (Intel Xeon).", "r²SCAN+rVV10 single point on a slab in our DFT code, with a search for lower electronic states, 2 runs (112 to 141 atoms): 175 to 216 s each on 16 vCPUs (AMD EPYC).", "optB88-vdW single point on a slab in our DFT code, with a search for lower electronic states, 2 runs (112 to 141 atoms): 55 to 91 s each on 16 vCPUs (AMD EPYC, Intel Xeon).", "RPBE single point on a slab in our DFT code, with a search for lower electronic states, 2 runs (112 to 141 atoms): 39 to 42 s each on 16 vCPUs (AMD EPYC).", "rev-vdW-DF2 force constants of an adsorbate by finite differences in our DFT code, 5 runs (141 atoms): 1,068 to 3,648 s each on 16 vCPUs (Intel Xeon)."]}